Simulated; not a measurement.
{"formula": "Sr3Fe2MoO9", "space_group": "P-3m1", "property": "lattice thermal conductivity", "of": {"temperature_K": 300}, "method": {"name": "harmonic phonons by finite displacements in r²SCAN+U", "program": "Our DFT code for the forces and phonopy 4.13 for the interpolation, with our own scripts for the force constants and sums", "known_error": "In our tests of r²SCAN, 11 of 136 crystals with a measured structure had an imaginary mode, and in 7 crystals whose lowest mode was at 20i to 73i cm⁻¹, VASP's lay within 9 cm⁻¹ of it."}, "notes": ["The remaining notes are on the crystal's structure and ground state.", "In our tests on oxides, the gap in r²SCAN with a U missed measured ones by 0.5 eV on average, and was about as often too wide as too narrow.", "r²SCAN+U can choose the wrong magnetic order, or give one to a crystal that really has none."], "caution": "Some of these results are doubtful; see the notes after them.", "structure": {"cell": {"a": 5.572, "c": 6.854}, "sites": [["Sr", "1a", 0, 0, 0], ["Sr", "2d", "1/3", "2/3", 0.3196], ["Fe", "2d", "1/3", "2/3", 0.8472], ["Mo", "1b", 0, 0, 0.5], ["O", "3e", 0.5, 0, 0], ["O", "6i", 0.1621, 0.8379, 0.6599]], "relaxed_in": "r²SCAN+U (U = 2.5 eV on Fe and 2.7 eV on Mo)", "starting_structure": "a calculated one from the Alexandria database"}, "values": {"conductivity_W_per_m_K": null}, "ground_state": {"method": "r²SCAN+U", "program": "our DFT code", "energy_above_hull_meV_per_atom": 0, "magnetic_order": "antiferromagnetic"}, "notes_on_the_results": {"notes": ["No conductivity was calculated, since the Boltzmann equation needs every phonon to be real.", "There are imaginary modes at 2 of the 4 wavevectors that were calculated. The lowest calculated mode is 110i cm⁻¹ at A. It has 100% of its kinetic energy on O, and moves the atoms mostly perpendicular to c. O moves furthest. So the crystal would distort at 0 K, unless zero-point motion prevents it. Heat can make such a structure stable, which harmonic phonons can't show."]}, "run_times": {"this_property": ["Our DFT code, r²SCAN+U single point (15 atoms, 144 k-points, spin-polarised): 55 s on 4 vCPUs (Intel Xeon).", "Our DFT code, r²SCAN+U single point, 56 runs (spin-polarised): from 23 s (15 atoms, 144 k-points) to 2.1 min (30 atoms, 72 k-points) on 16 vCPUs, summing to 56 min.", "Our DFT code, PBEsol+U single point, 2 runs (15 atoms, spin-polarised): 25 s (4×4×4 k-mesh) and 29 s (288 k-points) on 4 vCPUs (Intel Xeon).", "Our DFT code, PBEsol+U relaxation (15 atoms, 4×4×4 k-mesh, spin-polarised, 6 steps): 22 s on 4 vCPUs (Intel Xeon).", "Our DFT code, PBEsol+U single point with band energies (15 atoms, 288 k-points, bands at 38 k-points, spin-polarised): 36 s on 16 vCPUs (Intel Xeon).", "Our DFT code, PBEsol+U single point with band energies, 3 runs (15 atoms, 288 k-points, spin-polarised): from 52 s (bands at 4 k-points) to 76 s (bands at 7 k-points) on 4 vCPUs (Intel Xeon), summing to 3.0 min.", "Our DFT code, PBEsol+U DFPT permittivity and Born charges with their ground state (15 atoms, 100 k-points, further k-points of its own for the field's response, spin-polarised): 84 s on 16 vCPUs (Intel Xeon).", "phonopy, phonon spectrum and thermal properties from given force constants (15 atoms): 4 s on 4 vCPUs (AMD EPYC).", "phonopy, phonon density of states from given force constants (15 atoms): 3 s on 4 vCPUs (AMD EPYC).", "Together these used 16 vCPU-hours."]}}